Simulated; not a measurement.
{"formula": "LaMg3Bi3", "space_group": "P6_3/m", "property": "refractive index and optical absorption", "method": {"name": "r²SCAN with spin–orbit coupling, by independent particles, with the shift that would give HSE06's gap without the coupling, and without excitons, local fields or phonons", "program": "dft", "known_error": "In our tests it missed 15 measured gaps of compounds of Tl, Pb or Bi by 0.4 eV on average, mostly too low, and eight refractive indices were 4% too high."}, "notes": ["Each transition is smeared by 0.1 eV, which limits how well an onset is placed.", "r²SCAN misplaces the f levels of La, so the transitions from or to them are unreliable.", "The remaining notes are on the crystal's structure and ground state.", "The ground state's two gaps alone don't show whether spin–orbit coupling has inverted the bands.", "Without spin–orbit coupling, the gap in r²SCAN+rVV10 of a compound of Pb, Bi or Po can be far wider than the real one, as it is in PbTe and Bi₂Te₃.", "With spin–orbit coupling a gap in r²SCAN+rVV10 is usually too narrow, unless the bands are inverted, so it needn't be nearer the real one than the gap without."], "caution": "The crystal's structure or ground state is in some doubt; see the notes after the results.", "structure": {"cell": {"a": 11.534, "c": 4.54}, "sites": [["La", "2c", "1/3", "2/3", 0.25], ["Mg", "6h", 0.4073, 0.0438, 0.25], ["Bi", "6h", 0.4294, 0.3026, 0.25]], "relaxed_in": "r²SCAN+rVV10", "starting_structure": "a calculated one from the Alexandria database"}, "values": {"refractive_index_at_long_wavelengths": 3.64, "electronic_permittivity": 13.2, "refractive_index_at_589_nm": 3.24, "refractive_index_at_589_nm_by_polarisation": {"across c": 3.16, "along c": 3.4}, "birefringence_at_long_wavelengths": 0.361, "birefringence_at_589_nm": 0.246, "abbe_number": null, "onset_of_direct_absorption_at_1_per_μm_eV": 0.69, "onset_above_band_gap_eV": 0.31, "onset_of_direct_absorption_at_10_per_μm_eV": 1.43, "direct_absorption_at_589_nm_per_μm": 33, "efficiency_of_an_ideal_solar_cell_0.5_μm_thick_by_direct_absorption_percent": 7.8}, "ground_state": {"method": "r²SCAN+rVV10", "program": "dft", "energy_above_hull_meV_per_atom": 116, "magnetic_order": "none"}, "notes_on_the_results": {"notes": ["Every transition is moved up by 0.07 eV, which without the coupling would make the least direct gap 0.88 eV, as in HSE06. The coupling narrows r²SCAN's least direct gap by 0.38 eV, to 0.43 eV, which the shift makes 0.50 eV. It narrows r²SCAN's band gap by 0.38 eV, and the same change turns the 0.76 eV in HSE06 into 0.38 eV.", "The polarisations' onsets lie close together: their spread, from where one reaches 1 per μm to where all do, is 0.01 eV.", "Up to 8 eV, the mean ε₂, smoothed by 0.1 eV, has peaks of 5.0 at 1.0 eV, 14 at 1.8 eV and 12 at 2.6 eV.", "Light of 589 nm lies above the direct gap, so the index there is the real part of a complex one, which we haven't tested and which can change fast with the wavelength. The mean index doesn't rise from 656 nm to 486, where it is 3.42 and 3.25, so it has no Abbe number.", "Sunlight (AM1.5G) offers 67.1 mA/cm² above the band gap of 0.38 eV, of which a film 500 nm thick on a mirror, with no reflection at its front, absorbs 61.3 by direct transitions. With only the radiative loss of a perfect absorber with that gap, a film's efficiency would be 7.8%.", "Without the coupling, by the same functional and shift, absorption would reach 1 per μm at 1.07 eV, which is 0.31 eV above its band gap of 0.76 eV; at 589 nm the absorption would be 49 per μm and the index 4.35; a film's efficiency would be 20.3%.", "The remaining notes are on the crystal's structure and ground state.", "The crystal lies 116 meV per atom above another structure of this formula, one built by analogy with a form of AcMg₃Bi₃, in space group R-3."]}, "run_times": {"this_property": ["r²SCAN single point, 2 runs (14 atoms): 15 s (20 k-points) and 17 s (128 k-points) on 4 vCPUs (Intel Xeon).", "r²SCAN single point with band energies, 2 runs (14 atoms, 63 k-points): 7 s (bands at 26 k-points) and 9 s (bands at 63 k-points) on 16 vCPUs (AMD EPYC).", "r²SCAN single point with band energies (14 atoms, 63 k-points, bands at 14 k-points): 40 s on 4 vCPUs (Intel Xeon).", "HSE06 single point with band energies (14 atoms, 54 k-points, bands at 3 k-points): 83 s on 32 vCPUs (Intel Xeon).", "r²SCAN+SOC single point with band energies (14 atoms, 54 k-points, with a search for the band edges over many further k-points): 12 s on 16 vCPUs (AMD EPYC).", "r²SCAN+SOC ground state and band symmetries (14 atoms, 96 k-points): 96 s on 16 vCPUs (AMD EPYC).", "r²SCAN+SOC single point with independent-particle optics (14 atoms, 63 k-points, 1,701-point k-mesh for the optics, 398 bands): 16 min on 16 vCPUs (Intel Xeon).", "r²SCAN single point with independent-particle optics (14 atoms, 63 k-points, 1,701-point k-mesh for the optics, 199 bands): 43 s on 16 vCPUs (AMD EPYC).", "r²SCAN single point with independent-particle optics (14 atoms, 72 k-points, 199 bands, k·p interpolation between the k-points): 2.9 min on 4 vCPUs (Intel Xeon).", "Together these used 6.0 vCPU-hours."]}}